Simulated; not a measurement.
{"formula": "Y2TaRh4Ge3", "space_group": "P-4m2", "property": "optical response and colour of a metal", "method": {"name": "r²SCAN", "program": "dft", "known_error": "In our tests on 21 metals, its reflectance near 633 nm missed the measured one by 4 percentage points in the median, but by 19 to 28 in copper, TiN and AuAl₂, and in an earlier test by 38 in VN."}, "notes": ["The spectrum is that of independent particles, without local fields or spin–orbit coupling. The free electrons' damping isn't calculated, but taken as 0.1 eV. The transitions between bands are smeared by 0.1 eV, and their lifetimes, which would smooth peaks and dips, are left out.", "A reflectance is a flat surface's at normal incidence, and the colour is that of its mirror reflection in daylight. They and ε are means over polarisations. The film is free-standing and has that mean ε, and the sunlight is AM1.5G. The sphere is far smaller than the wavelength, and a value for a range is a mean over photon energy.", "The lowest plasmon is taken as the first energy at which ε₁ rises through zero with an ε₂ under 2, or under 5 if that zero is sharp. The strongest peak of energy loss can lie far higher. Over 8 eV ε₁ often grazes zero, so the plasmon can be many eV wide, and another zero could have counted. Its energy hasn't been tested against measurement."], "structure": {"cell": {"a": 4.1, "c": 10.649}, "sites": [["Y", "2g", 0, 0.5, 0.2635], ["Ta", "1a", 0, 0, 0], ["Rh", "1c", 0.5, 0.5, 0.5], ["Rh", "1d", 0, 0, 0.5], ["Rh", "2g", 0, 0.5, 0.8584], ["Ge", "1b", 0.5, 0.5, 0], ["Ge", "2g", 0, 0.5, 0.6285]], "relaxed_in": "r²SCAN", "starting_structure": "a calculated one from the Alexandria database"}, "values": {"unscreened_plasma_energy_of_free_electrons_eV": 2.42, "least_unscreened_plasma_energy_over_polarisations_eV": 1.39, "polarisation_of_plasmon_and_onset": "across c", "lowest_plasmon_eV": 16.67, "interband_onset_eV": null, "reflectance_percent": {"450 nm": 45, "550 nm": 45, "633 nm": 49, "650 nm": 49}, "permittivity_at_633_nm": {"ε1": 3.4, "ε2": 17}, "interband_ε2": {"0.5 eV": 62, "0.75 eV": 27, "1 eV": 33, "1.25 eV": 24, "1.5 eV": 21, "2 eV": 16, "3 eV": 14, "5 eV": 9.7}, "colour_CIELAB": {"L*": 74, "a*": 1, "b*": 0, "C*": 1}, "sunlight_absorbed_by_an_opaque_piece_percent": 48, "daylight_through_a_10_nm_film_percent": 28, "width_of_hyperbolic_range_eV": 0.0, "absorption_of_a_small_sphere_in_water_um2_per_um3": {"400 to 700 nm": 14, "700 to 1350 nm": 5.7}, "mean_interband_ε2_from_800_to_2500_nm": 30}, "ground_state": {"method": "r²SCAN", "program": "dft", "energy_above_hull_meV_per_atom": 41, "magnetic_order": "none"}, "notes_on_the_results": {"notes": ["The free electrons' plasma energy is 2.42 eV (2.8 across c and 1.4 along c). The plasmon is given for light polarised across c, where the crystal conducts best. That polarisation's ε₁ first rises through zero at 0.84 eV, but with an ε₂ of 23 that is too damped to count as a plasmon. The lowest zero that is sharp, or has little loss, is the plasmon at 16.67 eV.", "For light polarised across c, the ε₂ of the transitions between bands is already over 1 at 0.3 eV, the lowest energy that is looked at, so no onset is given. A clear window, in which it stays under 1 just above the plasmon, is looked for only where the plasmon lies under 5 eV.", "At 633 nm, by axis, ε is 6.6 + 16i across c and −2.9 + 18i along c. Depending on the polarisation, it reflects 45% across c and 55% along c, a contrast of 10 points.", "The absorption of a small sphere of it in water has no strong, clear peak between 0.5 and 5 eV, but rises to 49 μm² per μm³ by 5 eV. The sphere's plasmon needs ε₁ near −3.5 and a small ε₂.", "From 1.36 eV to 2.12 eV, ε₁ is negative for one polarisation and positive for another, and that is the widest of several such stretches. But to count as hyperbolic it has to be larger in size than ε₂ in both, and no such range is 0.05 eV wide. Within that stretch it comes nearest at 1.52 eV, where ε is 6.0 + 16i across c and −6.1 + 29i along c."]}, "run_times": {"this_property": ["r²SCAN single point with independent-particle optics (10 atoms, 324 k-points, 162-point k-mesh for the optics, 162 bands, k·p interpolation between the k-points): 2.0 min on 4 vCPUs (AMD EPYC)."]}}